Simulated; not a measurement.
{"material": "A free film of tetragonal (P4₂/nmc) HfO2 with (101) faces, 6 layers of cations thick, at its crystal's own lattice, bare, doped with 1 × (1 Zr for Hf) in the cell", "series": ["A free film of tetragonal (P4₂/nmc) HfO2 with (101) faces, 6 layers of cations thick, at its crystal's own lattice, bare, doped with 1 × (a dopant's neutral group) in the cell. What changes is the dopant.", "A free film of HfO2, 6 layers of cations thick, with 4 in each, at its crystal's own lattice, doped with 1 × (1 Zr for Hf) in the cell. What changes is the phase and its face."], "method": "Plane-wave PAW DFT in VASP 6.6.1, with static nuclei and a 600 eV cutoff, on a neutral periodic film of Hf23ZrO48 with 14 Å of vacuum and a dipole correction. It was cut from the crystal's r²SCAN+rVV10 structure (indexed on a cell of 3.565, 3.565 and 5.157 Å at 90.0°, 90.0° and 90.0°), with a face of 7.131 × 7.212 Å at 60.4°. Energies are on a 1×2 k-mesh that is shifted off Γ. Levels are on a 2×2 one with Γ, which can miss a band's edge, and so are HSE06's energies, as differences from r²SCAN+rVV10's. One-shot HSE06 is HSE06's energy and levels on r²SCAN+rVV10's orbitals, without self-consistency. There is no vibrational energy, substrate or electrode. The cell has 24 cation sites, 4 in each layer, so the dopants aren't dilute. At each depth the learned potential PET-MAD, with an electrostatic term of ours, searched their sites and surroundings, from the undoped film's r²SCAN+rVV10 structure. The dopants stay in the named layers of cations, or for an anion beside them, and anything that only balances their charge may lie about a layer further. The middle is only 2 layers under a face's, so it isn't the bulk. It is both central layers, which dopants may share, so the sign of the vacuum's step there can depend on which the search took. r²SCAN+rVV10 relaxed the lowest few, with every atom free and steps from PET-MAD, and the other functionals' values are single points on the lowest that keeps the phase, or failing that the lowest. For the solution energy the undoped film takes up 1 cation of monoclinic ZrO2 and gives off 1 cation of monoclinic HfO2. By our own mark, a doped film keeps its phase if the bonds of the half of its cations that lie furthest from the dopants are, as vectors, within 0.16 Å of the undoped film's on average.", "known_errors": ["r²SCAN+rVV10's segregation energies, against 4 estimated from annealed surfaces (Y in ZrO2 and Al2O3, Ca in MgO and Mg in Al2O3): 143% off on average (our mark is 50%), and 3 are too large in size; 4 of 4 have the right sign. This missed our marks. Their trends across dopants, and the solution energies, are unchecked.", "The crystals' ionisation energies in HSE06, one-shot or self-consistent, against 9 from photoemission on oxides and GaN: 7% off on average (our mark is 10%), and 3 are too large in size; the changes between them are 71% off (mark 50%), and 24 of 27 go the right way. This missed our marks.", "A search with twice the effort, from another seed, found a lower form, by over 0.05 eV a cell, in 3 of 35 of the dopants' depths that keep their phase. The largest gain was 1.05 eV a cell, or 70% of their mean solution energy.", "In PBEsol, Quantum ESPRESSO's energies for each area differ from VASP's by 1.1% on average, in 82 of our bare films.", "On average over the 348 of our bare HfO2 films that had both, one-shot HSE06 differs from self-consistent HSE06 by 0.3% in the energy for each area, +0.05 eV (+0.6%) in the ionisation energy and +0.13 eV (+2.5%) in the gap.", "Another code, our DFT code, with its own PAW files, puts the polar, antipolar and tetragonal crystals' r²SCAN+rVV10 energies over the monoclinic's within 2.1 meV per cation of VASP's, and within 3.5%.", "A dopant's own empty level may be further off. One-shot gaps are wider than self-consistent ones by 10% in TiO2, 32% in CeO2, and within 5% of them in our other compounds that had both.", "A doped film often has several nearly tied forms, and which is lowest can change the vacuum's step by 1 eV, or as much as its whole size."], "doubts": ["Some of these results are doubtful; see the notes after them."], "thickness_at_the_crystal's_density_nm": 1.76, "segregation_energy_eV_per_Zr": {"about": "The film's energy with the dopants there, over that with them in its middle.", "in the top layer": {"r²SCAN+rVV10": -0.134, "r²SCAN": -0.123, "PBEsol": -0.093, "LDA": -0.109, "one-shot HSE06": -0.095, "methods_agree_on_the_sign": "yes"}, "in the second layer": {"r²SCAN+rVV10": 0.008, "r²SCAN": 0.009, "PBEsol": 0.007, "LDA": 0.008, "one-shot HSE06": 0.006, "methods_agree_on_the_sign": "too close to tell"}}, "about_the_edges": "Against the vacuum beside each face. The film's own edges are its last filled and first empty levels, wherever in the film they lie.", "the_undoped_film's_own_edges_eV": {"r²SCAN+rVV10": {"top": {"ionisation_energy": 7.16, "electron_affinity": 2.4}, "bottom": {"ionisation_energy": 7.15, "electron_affinity": 2.4}, "gap": 4.76}, "one-shot HSE06": {"top": {"ionisation_energy": 7.91, "electron_affinity": 1.93}, "bottom": {"ionisation_energy": 7.9, "electron_affinity": 1.93}, "gap": 5.97}}, "about_the_sites": "Coordinations are Hoppe's effective ones, with their weighted bond lengths, and charges are Bader's.", "with_the_dopants": {"in the top layer": {"search": "PET-MAD relaxed 181 starts, of which 6 left the phase, and r²SCAN+rVV10 relaxed 3. Of PET-MAD's starts, 7 came from the forms that like dopants or hosts take. The others ended -0.58 (out of the phase) and +0.00 eV from this one.", "r²SCAN+rVV10_change_in_the_bonds_far_from_them_A": 0.0, "that_change_in_each_layer_from_the_top_A": [0.03, 0.01, 0.01, 0.0, 0.0, 0.0], "solution_energy_eV_per_Zr": {"r²SCAN+rVV10": -0.192, "r²SCAN": -0.181, "PBEsol": -0.145, "LDA": -0.168, "one-shot HSE06": -0.148, "methods_agree_on_the_sign": "yes"}, "change_from_the_undoped_film_in_the_top's_vacuum_over_the_bottom's_eV": {"r²SCAN+rVV10": -0.03, "r²SCAN": -0.03, "PBEsol": -0.03, "LDA": -0.03}, "the_film's_own_edges_eV": {"r²SCAN+rVV10": {"top": {"ionisation_energy": 7.13, "electron_affinity": 2.62}, "bottom": {"ionisation_energy": 7.16, "electron_affinity": 2.65}, "gap": 4.51}, "one-shot HSE06": {"top": {"ionisation_energy": 7.88, "electron_affinity": 2.1}, "bottom": {"ionisation_energy": 7.91, "electron_affinity": 2.13}, "gap": 5.78}}, "r²SCAN+rVV10_sites": [{"what": "Zr", "depth_under_the_top_layer_A": 0.04, "coordination": 6.0, "bond_A": 2.164, "bader_charge_e": 2.68}]}, "in the second layer": {"search": "PET-MAD relaxed 231 starts, of which 13 left the phase, and r²SCAN+rVV10 relaxed 4. Of PET-MAD's starts, 9 came from the forms that like dopants or hosts take. The others ended -0.59 (out of the phase), -0.59 (out of the phase) and +0.00 eV from this one.", "r²SCAN+rVV10_change_in_the_bonds_far_from_them_A": 0.01, "that_change_in_each_layer_from_the_top_A": [0.01, 0.01, 0.01, 0.01, 0.01, 0.01], "solution_energy_eV_per_Zr": {"r²SCAN+rVV10": -0.05, "r²SCAN": -0.05, "PBEsol": -0.045, "LDA": -0.05, "one-shot HSE06": -0.046, "methods_agree_on_the_sign": "yes"}, "change_from_the_undoped_film_in_the_top's_vacuum_over_the_bottom's_eV": {"r²SCAN+rVV10": 0.0, "r²SCAN": 0.0, "PBEsol": 0.0, "LDA": 0.01}, "the_film's_own_edges_eV": {"r²SCAN+rVV10": {"top": {"ionisation_energy": 7.16, "electron_affinity": 2.56}, "bottom": {"ionisation_energy": 7.15, "electron_affinity": 2.56}, "gap": 4.6}, "one-shot HSE06": {"top": {"ionisation_energy": 7.91, "electron_affinity": 2.05}, "bottom": {"ionisation_energy": 7.9, "electron_affinity": 2.05}, "gap": 5.86}}, "r²SCAN+rVV10_sites": [{"what": "Zr", "depth_under_the_top_layer_A": 2.86, "coordination": 7.2, "bond_A": 2.168, "bader_charge_e": 2.7}]}, "in the middle": {"search": "PET-MAD relaxed 205 starts, of which 3 left the phase, and r²SCAN+rVV10 relaxed 4. Of PET-MAD's starts, 7 came from the forms that like dopants or hosts take. The others ended -0.55 (out of the phase), +0.00 and +0.00 eV from this one.", "r²SCAN+rVV10_change_in_the_bonds_far_from_them_A": 0.0, "that_change_in_each_layer_from_the_top_A": [0.0, 0.0, 0.01, 0.01, 0.0, 0.01], "solution_energy_eV_per_Zr": {"r²SCAN+rVV10": -0.058, "r²SCAN": -0.058, "PBEsol": -0.052, "LDA": -0.058, "one-shot HSE06": -0.052, "methods_agree_on_the_sign": "yes"}, "change_from_the_undoped_film_in_the_top's_vacuum_over_the_bottom's_eV": {"r²SCAN+rVV10": 0.0, "r²SCAN": 0.0, "PBEsol": 0.0, "LDA": 0.0}, "the_film's_own_edges_eV": {"r²SCAN+rVV10": {"top": {"ionisation_energy": 7.16, "electron_affinity": 2.52}, "bottom": {"ionisation_energy": 7.16, "electron_affinity": 2.52}, "gap": 4.64}, "one-shot HSE06": {"top": {"ionisation_energy": 7.91, "electron_affinity": 2.02}, "bottom": {"ionisation_energy": 7.91, "electron_affinity": 2.02}, "gap": 5.89}}, "r²SCAN+rVV10_sites": [{"what": "Zr", "depth_under_the_top_layer_A": 5.82, "coordination": 6.9, "bond_A": 2.161, "bader_charge_e": 2.7}]}}, "r²SCAN+rVV10_structure_with_the_dopants_in_the_top_layer": {"cell_A": [[7.131, 0.0, 0.0], [3.565, 6.269, 0.0], [0.0, 0.0, 30.3]], "fractional_positions": {"O": "0.1014 0.2846 0.7685; 0.6160 0.2851 0.7685; 0.1327 0.7346 0.7625; 0.6324 0.7349 0.7624; 0.7725 0.9553 0.7192; 0.2714 0.9553 0.7190; 0.3014 0.3979 0.7119; 0.8001 0.4018 0.7107; 0.4392 0.6177 0.6730; 0.9437 0.6182 0.6729; 0.9681 0.0626 0.6653; 0.4690 0.0617 0.6648; 0.1076 0.2842 0.6246; 0.6075 0.2848 0.6244; 0.6371 0.7253 0.6163; 0.1379 0.7260 0.6161; 0.7757 0.9483 0.5769; 0.2762 0.9488 0.5767; 0.3059 0.3871 0.5677; 0.8066 0.3871 0.5674; 0.4435 0.6124 0.5285; 0.9433 0.6133 0.5282; 0.9749 0.0491 0.5194; 0.4762 0.0495 0.5194; 0.1128 0.2744 0.4803; 0.6127 0.2748 0.4802; 0.6439 0.7112 0.4713; 0.1445 0.7113 0.4712; 0.7815 0.9365 0.4321; 0.2813 0.9373 0.4319; 0.8130 0.3755 0.4228; 0.3117 0.3754 0.4228; 0.4509 0.5980 0.3835; 0.9508 0.5984 0.3833; 0.9797 0.0398 0.3751; 0.4802 0.0399 0.3751; 0.1190 0.2617 0.3345; 0.6188 0.2623 0.3344; 0.6463 0.7064 0.3267; 0.1472 0.7064 0.3267; 0.7876 0.9244 0.2884; 0.2875 0.9247 0.2883; 0.3157 0.3679 0.2808; 0.8161 0.3680 0.2808; 0.4563 0.5871 0.2376; 0.9562 0.5873 0.2376; 0.9792 0.0408 0.2315; 0.4796 0.0408 0.2315", "Hf": "0.4562 0.5865 0.7412; 0.9573 0.5866 0.7412; 0.9463 0.1058 0.7384; 0.7908 0.9190 0.6455; 0.2895 0.9188 0.6455; 0.2875 0.4247 0.6439; 0.7875 0.4243 0.6433; 0.1265 0.2471 0.5484; 0.6260 0.2469 0.5484; 0.6244 0.7506 0.5477; 0.1245 0.7505 0.5477; 0.4631 0.5734 0.4519; 0.9631 0.5733 0.4519; 0.9614 0.0769 0.4512; 0.4613 0.0770 0.4512; 0.8001 0.8995 0.3560; 0.3001 0.8995 0.3560; 0.7973 0.4053 0.3541; 0.2973 0.4052 0.3541; 0.6376 0.2245 0.2617; 0.1376 0.2245 0.2617; 0.6308 0.7382 0.2585; 0.1307 0.7382 0.2585", "Zr": "0.4511 0.0954 0.7384"}}, "notes_on_the_results": {"doubts": ["The film with the dopants in the top layer is only metastable. Another, in which the bonds far from them change by 0.49 Å, lies 0.58 eV a cell lower in r²SCAN+rVV10. No barrier towards the lower film was calculated, so this one may only rest on a shoulder on the way there.", "The film with the dopants in the second layer is only metastable. Another, in which the bonds far from them change by 0.49 Å, lies 0.59 eV a cell lower in r²SCAN+rVV10. No barrier towards the lower film was calculated, so this one may only rest on a shoulder on the way there.", "The film with the dopants in the middle is only metastable. Another, in which the bonds far from them change by 0.49 Å, lies 0.55 eV a cell lower in r²SCAN+rVV10. No barrier towards the lower film was calculated, so this one may only rest on a shoulder on the way there.", "The undoped film may have such a lower form too, whether or not its own record has found one, so this doesn't show that the dopants cause it."]}, "run_times": ["a crystal's r²SCAN+rVV10 relaxation in VASP, with steps from PET-MAD (12 atoms): 264 s on 8 vCPUs (AMD EPYC).", "a search of the faces with the learned potential PET-MAD, 2 runs (72 atoms): 217 to 561 s each on 16 vCPUs (AMD EPYC).", "a film's r²SCAN+rVV10 relaxation in VASP, with steps from PET-MAD, 13 runs (72 atoms): 909 to 2,299 s each on 16 vCPUs (AMD EPYC, Intel Xeon).", "a search of the dopants' sites with the learned potential PET-MAD, 6 runs (72 atoms): 164 to 499 s each on 32 vCPUs (AMD EPYC, Intel Xeon).", "a search of the dopants' sites with the learned potential PET-MAD, 6 runs (72 atoms): 43 to 161 s each on 8 vCPUs (AMD EPYC).", "a film's single points in VASP, in r²SCAN+rVV10, r²SCAN, PBEsol and the LDA, with Bader's charges by critic2, 4 runs (72 atoms): 1,395 to 2,119 s each on 16 vCPUs (AMD EPYC, Intel Xeon).", "a film's one-shot HSE06 single point in VASP, after one in r²SCAN+rVV10, 4 runs (72 atoms): 908 to 1,227 s each on 32 vCPUs (AMD EPYC).", "a crystal's single points in VASP, in r²SCAN+rVV10, r²SCAN, PBEsol and the LDA, with Bader's charges by critic2 (12 atoms): 244 s on 8 vCPUs (AMD EPYC).", "a crystal's one-shot HSE06 single point in VASP, after one in r²SCAN+rVV10, 3 runs (12 atoms): 135 to 234 s each on 8 vCPUs (AMD EPYC).", "a crystal's r²SCAN+rVV10 relaxation in VASP, with steps from PET-MAD, 2 runs (12 atoms): 274 to 473 s each on 16 vCPUs (AMD EPYC).", "a crystal's single points in VASP, in r²SCAN+rVV10, r²SCAN, PBEsol and the LDA, with Bader's charges by critic2, 2 runs (12 atoms): 176 to 179 s each on 16 vCPUs (AMD EPYC)."]}